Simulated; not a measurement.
{"formula": "Rh5CuAl4", "space_group": "P4/mmm", "property": "orbital make-up of the electronic states", "method": {"name": "r²SCAN, with Löwdin's projections of the states", "program": "our DFT code", "known_error": "In our tests on 61 crystals, our DFT code and VASP agreed within 0.05 eV on a centre and 1 point on a share nine times in ten, but another choice of orbitals often changes a share by 10 to 60% of itself, and typically moves a centre by 0.1 eV, or by 0.3 for an early metal's d and 0.7 for a metal's p."}, "notes": ["Our DFT code projects the states on free atoms' orbitals, made orthogonal by Löwdin's method, and our own script averages over energy, so counts and shares are approximate.", "A shell's centre is the mean energy of the middle 80% of its filled states, over all its element's atoms, and its marks are the means around their 10% and 90% points. Its count includes its share of the bonds, so a formally empty shell has one too.", "Energies are from the Fermi level, and states are counted down to −12 eV, or −17 for Al 3p. A shell may have gaps between its marks, so its centre is a mean and needn't be a level. Weight in a distant band can pull a mark far out, and the centre too.", "Densities of states are of both spins, and are converged to about 5%, except beside narrow peaks and in dips. Those at the Fermi level are averaged over about 0.1 eV, so beside a steep edge they take in its tail.", "The rest of the states lies in shells that aren't named, such as most elements' outer s, or in no orbital, as between the atoms. Most metals' empty p shells aren't projected on, so their neighbours' counts and shares take in part of that weight."], "structure": {"cell": {"a": 2.972, "c": 14.828}, "sites": [["Rh", "1a", 0, 0, 0], ["Rh", "2g", 0, 0, 0.1993], ["Rh", "2g", 0, 0, 0.3979], ["Cu", "1d", 0.5, 0.5, 0.5], ["Al", "2h", 0.5, 0.5, 0.1017], ["Al", "2h", 0.5, 0.5, 0.3058]], "relaxed_in": "r²SCAN", "starting_structure": "a calculated one from the Open Quantum Materials Database"}, "values": {"filled_shells": {"Rh 4d": {"electrons_per_atom": 8.5, "centre_eV": -2.99, "lower_mark_eV": -5.4, "upper_mark_eV": -1.0}, "Cu 3d": {"electrons_per_atom": 9.7, "centre_eV": -2.21, "lower_mark_eV": -3.9, "upper_mark_eV": -0.7}, "Al 3p": {"electrons_per_atom": 2.0, "centre_eV": -4.42, "lower_mark_eV": -7.7, "upper_mark_eV": -1.4}}, "states_at_the_fermi_level_per_eV_per_atom": 0.29, "mean_states_per_eV_per_atom_in_ranges_from_the_fermi_level": {"−1.5 to 0 eV": 0.73, "−0.3 to 0 eV": 0.35, "0 to 0.3 eV": 0.25, "0 to 1.5 eV": 0.33}, "shares_at_the_fermi_level_percent": {"Rh 4d": 67, "Al 3p": 13, "Cu 3d": 12, "the rest": 9}, "states_at_the_fermi_level_per_eV_per_atom_of_its_element": {"Rh 4d": 0.38, "Cu 3d": 0.33, "Al 3p": 0.091}}, "ground_state": {"method": "r²SCAN", "program": "our DFT code", "energy_above_hull_meV_per_atom": 26, "magnetic_order": "none"}, "notes_on_the_results": {"notes": ["Within 1.5 eV of the Fermi level the density of states, per eV and atom and averaged over about 0.1 eV, is highest (1.38) at the lower end of that range. Within 1.5 eV of the Fermi level it is lowest (0.22) at +0.45 eV."]}, "run_times": {"this_property": ["Our DFT code, r²SCAN single point with density of states (10 atoms, 432 k-points, 2,420-point k-mesh for the density of states): 17 s on 16 vCPUs (AMD EPYC)."]}}